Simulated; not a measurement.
{"formula": "Nb5SnB2", "space_group": "I4/mcm", "property": "relaxed structure and formation energy", "method": {"name": "r²SCAN", "program": "dft", "known_error": "On alloys and other crystals with few anions or none in our tests, it missed measured formation enthalpies by 0.05 eV per atom and volumes by 1.5% on average. Its competing phases and elements may have used any of our builds. Put on one zero, their energies agreed within 0.13 meV per atom in nine of ten, but about one magnetic run in fifty ended in another state."}, "notes": ["A learned potential took the relaxation's first steps, and DFT finished it. No distortion of lower symmetry was looked for, except any that an order of spins or orbitals brings, so the crystal may be unstable against one.", "The values with spin–orbit coupling rest on a further run, with no atom moved. All the others leave it out.", "The hull is built from a list of measured and predicted phases of these elements, in the same method. Most of those were relaxed by a learned potential and then loosely by DFT, which in a few left the potential's cell as it was.", "In our tests the cohesive energies of 22 transition metals missed by 0.4 eV per atom on average, and a compound carries its elements' errors in proportion.", "The states at the Fermi level are averaged over about 0.1 eV.", "A label such as Nb1 counts that element's sites, in the structure's order.", "Our list of phases has no other structure of this formula, so none was compared.", "r²SCAN puts grey tin, the reference for Sn, about 0.1 eV per atom too far below white tin, the metal (against the real difference in Mehl et al., arXiv:2010.07168). So a metal's formation energy can be about 0.1 eV too high for each Sn atom, as our fit to measured intermetallics also finds, with a wide scatter. That changes its energy above the hull only where elemental Sn is a competing phase."], "structure": {"cell": {"a": 6.387, "c": 12.084}, "sites": [["Nb", "4c", 0, 0, 0], ["Nb", "16l", 0.1653, 0.6653, 0.129], ["Sn", "4a", 0, 0, 0.25], ["B", "8h", 0.3805, 0.8805, 0]], "relaxed_in": "r²SCAN", "before_relaxation": {"source": "a calculated one from the Alexandria database", "space_group": "I4/mcm", "cell": {"a": 6.427, "c": 12.116}, "sites": [["Nb", "4c", 0, 0, 0], ["Nb", "16l", 0.1638, 0.6638, 0.1286], ["Sn", "4a", 0, 0, 0.25], ["B", "8h", 0.3765, 0.8765, 0]]}}, "values": {"formation_energy_eV_per_atom": -0.481, "energy_above_hull_meV_per_atom": 57, "cohesive_energy_eV_per_atom": 6.46, "band_gap_eV": 0.0, "states_at_fermi_level_per_eV_per_atom": 0.41, "unenhanced_sommerfeld_coefficient_mJ_per_K2_per_mol_of_atoms": 0.97, "density_g_per_cm3": 8.15, "volume_Å3_per_atom": 15.41, "magnetic_order": "none", "formation_energy_with_spin_orbit_eV_per_atom": -0.483, "band_gap_with_spin_orbit_eV": 0.0, "states_at_fermi_level_with_spin_orbit_per_eV_per_atom": 0.42, "dimensions_of_bonding": 3, "is_polar": false, "nearest_neighbours_Å": {"B–B": 2.16, "Nb–B": 2.41, "Nb–Sn": 2.8}, "neighbours": {"Nb1": "4 B at 2.55 Å, 8 Nb at 2.85 Å and 2 Sn at 3.02 Å", "Nb2": "3 B (2 at 2.41 and 1 at 2.49 Å), 2 Sn at 2.80 Å and 9 Nb at 2.85 to 3.37 Å", "Sn": "10 Nb (8 at 2.80 and 2 at 3.02 Å)", "B": "1 B at 2.16 Å and 8 Nb (4 at 2.41, 2 at 2.49 and 2 at 2.55 Å)"}, "lowest_mixture_of_other_formulas": [{"formula": "NbB", "space_group": "Cmcm", "share_of_atoms": 0.5, "formation_energy_eV_per_atom": -0.851, "structure_is_from": "the Materials Project"}, {"formula": "Nb3Sn", "space_group": "Pm-3n", "share_of_atoms": 0.5, "formation_energy_eV_per_atom": -0.226, "structure_is_from": "the Materials Project"}], "energy_above_that_mixture_meV_per_atom": 57}, "notes_on_the_results": {"notes": ["The formation energy is relative to bcc Nb, grey Sn and α-rhombohedral B.", "No lower state came from starting with parallel spins."]}, "run_times": {"relaxation_and_ground_state": ["The learned potential PET-MAD, first guess at the structure, which DFT may not use (16 atoms): 14 s on 4 vCPUs (Intel Xeon).", "r²SCAN single point, 5 runs (16 atoms): from 11 s (147 k-points, light settings) to 18 s (392 k-points) on 4 vCPUs (AMD EPYC), summing to 74 s.", "r²SCAN relaxation (16 atoms, 147 k-points, 6 steps): 17 s on 16 vCPUs (AMD EPYC).", "r²SCAN single point with band energies (16 atoms, 200 k-points, bands at 100 k-points): 12 s on 16 vCPUs (AMD EPYC).", "r²SCAN single point with density of states (16 atoms, 75 k-points, 600-point k-mesh for the density of states): 9 s on 16 vCPUs (AMD EPYC).", "r²SCAN+SOC single point with density of states (16 atoms, 75 k-points, 600-point k-mesh for the density of states): 14 s on 16 vCPUs (AMD EPYC).", "Together these used 20 vCPU-minutes."]}}